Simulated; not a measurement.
{"formula": "LuH2", "space_group": "Fm-3m", "property": "sound speeds, the Debye temperature, and rough estimates of the thermal conductivity", "method": {"name": "Christoffel's equation for sound, starting from the crystal as relaxed in revPBE", "program": "dft", "run_in": "revPBE", "by_quantity": ["Debye temperature, longitudinal speed of sound, transverse speed of sound: revPBE, from the elastic constants"], "in_general": "The elastic constants, from strained cells in the ground state's own method, give the speeds and the Debye temperature. Cahill's model gives the conductivity of a glass, and Slack's formula a rough one for the crystal, with no scattering calculated and the anharmonicity guessed from Poisson's ratio. In our test on 51 measured crystals, with r²SCAN's elastic constants, Slack's was typically off by a factor of 2.6, either way. The ground state's own program gives the stresses. Our own scripts fit the elastic constants to them, and apply the published formulas."}, "structure": {"cell": {"a": 5.053}, "sites": [["Lu", "4a", 0, 0, 0], ["H", "8c", 0.25, 0.25, 0.25]], "relaxed_in": "revPBE", "starting_structure": "a measured one from the Crystallography Open Database"}, "values": {"longitudinal_sound_speed_of_a_polycrystal_in_km/s": 4.24, "shear_sound_speed_of_a_polycrystal_in_km/s": 2.52, "Debye_mean_of_the_sound_speeds_in_km/s": 2.77, "highest_sound_speed_in_any_direction_in_km/s": 4.51, "lowest_sound_speed_in_any_direction_in_km/s": 2.09, "acoustic_impedance_of_a_polycrystal_in_MRayl": 38.6, "Debye_temperature_from_the_elastic_constants_in_K": 373, "least_lattice_thermal_conductivity_at_300_K_by_Cahill's_model_in_W/(m_K)": 0.96, "lattice_thermal_conductivity_at_300_K_by_Slack's_formula_in_W/(m_K)": null}, "notes_on_the_results": {"notes": ["Sound, from the elastic constants by the DFT code's revPBE: in a polycrystal 4.24 km/s lengthwise and 2.52 in shear, from a bulk modulus of 86.7 GPa, a shear modulus of 57.8 GPa and a density of 9.11 g/cm³. Its acoustic impedance is 38.6 MRayl.", "The three waves' speeds in km/s are 3.92, 2.85 and 2.85 along a. Over all directions they range from 2.09 to 4.51.", "Debye temperature: 373 K, from a mean speed of 2.77 km/s, which is over the single crystal's directions and weights the slowest waves most.", "Cahill's model gives 0.96 W/(m K) at 300 K for the conductivity that its lattice would have as a glass, which is roughly the least that it could have.", "In revPBE it is a metal, whose electrons carry and scatter heat, so Slack's estimate is left out."]}, "run_times": {"this_calculation": ["revPBE relaxation in a fixed cell for the elastic constants, 2 runs (3 atoms, 21×21×21 k-mesh, 3 steps): 11 to 14 s each on 16 vCPUs (AMD EPYC)."]}}